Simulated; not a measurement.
{"formula": "Ti3O3N2", "space_group": "Cmcm", "property": "point defect", "of": {"defect": "S on N's site"}, "method": {"name": "r²SCAN supercell at one k-point, searched from several starting structures in PBEsol, relaxed in VASP, given its energies by single points in our DFT code, corrected for its size, and set against HSE06's band edges", "program": "VASP 6.6.1 for the supercells' structures, with our DFT code for their energies, our DFT code for the band edges and the permittivity, and pydefect 0.10.1 for the correction", "known_error": "Twenty donors' levels were 0.15 eV from measured ones on average, but the seven deeper than 0.1 eV were 0.4 off and the worst 1.4; formation energies were 0.5 eV off for Schottky and Frenkel pairs, nearly all in halides, and a like calculation of neutral oxygen vacancies was 0.8 eV off. All those tests but the oxygen vacancies' had VASP's energies for the supercells, and not our DFT code's. The cells weren't relaxed again in our DFT code, which would usually change the energies only slightly."}, "notes": ["Charges from +1 to −1 were calculated, in a supercell of 80 atoms whose images lie 9.7 Å apart. There, at one mean-value k-point, away from Γ, VASP relaxed eight defect structures with PBEsol, and then, with r²SCAN, the best at each charge that the defect held. A relaxation stops, often at its first step in the second functional, once it is predicted to gain under 4 meV more in the first or 8 meV in the second, and that gain is counted. One that runs out of steps may have up to 50 meV left. The size correction (after Kumagai and Oba) uses a static permittivity of 22 to 58 by axis.", "Only the nearest neighbours are listed, so longer bonds may be left out. In such a compound of Ti, HSE06's gap may be too wide as well as too narrow, and the levels' depths err with it. The edges' error also passes into the formation energies of charged states, and of those with a shallow or localised carrier.", "The remaining notes are on the crystal's structure and ground state.", "The gap in r²SCAN is typically 20 to 30% too narrow, by our tests."], "caution": "Some of these results are doubtful; see the notes after them.", "values": {"host_band_gap_eV": 2.73, "stable_charges": [1, 0], "further_charges_may_be_stable": true, "transition_levels": [{"charges": "+1/0", "above_valence_band_eV": 2.72, "below_conduction_band_eV": 0.01, "kind": "shallow donor"}], "formation_energy_with_fermi_level_at_valence_band_top_eV": {"+1": -0.41, "0": 2.31}, "formation_energy_with_fermi_level_in_mid_gap_eV": 0.95, "growth_for_these_energies": {"chemical_potentials_from_elements_at_0_K_eV": {"S": -0.26, "N": 0.0}, "in_equilibrium_with": ["the phases into which the crystal would decompose, in its place", "solid Ti₈N₉ from our own calculations", "solid TiO₂ from the Materials Project", "solid TiS₂ from the Materials Project"]}}, "structure": {"cell": {"a": 3.814, "b": 9.749, "c": 9.833}, "sites": [["Ti", "4c", 0, 0.1992, 0.25], ["Ti", "8f", 0, 0.1433, 0.5528], ["O", "4c", 0, 0.7511, 0.25], ["O", "8f", 0, 0.0449, 0.118], ["N", "8f", 0, 0.3071, 0.0772]], "relaxed_in": "r²SCAN", "starting_structure": "a calculated one from the Materials Project"}, "ground_state": {"method": "r²SCAN", "program": "our DFT code", "energy_above_hull_meV_per_atom": 14, "magnetic_order": "none"}, "notes_on_the_results": {"notes": ["Aligned by the mean electrostatic potential, HSE06's valence-band top lies 0.39 eV below r²SCAN's, and its conduction-band bottom 0.50 eV above r²SCAN's, whose gap is 1.85 eV with the supercell's settings. Unless it is said below, a deep level stays put while those edges move, so its depth changes by that edge's shift.", "The formation energies and levels are from single points in our DFT code with r²SCAN, at the same k-point, on the structures that VASP relaxed: the perfect cell's and the defect's at a charge of +1. The elements' energies are our DFT code's too, as the chemical potentials are. The structures, the spins, the orbitals that decide which states count and the band masses are VASP's. So are r²SCAN's own gap and band edges above.", "The level (+1/0) is shallow: no deeper state of its electron was found by a search that began in PBEsol, and a hydrogen-like model with a calculated band mass of 1 free-electron masses binds it by roughly 0.011 eV.", "At a charge of +1, it has 4 Ti at 2.27 to 2.62 Å and 2 O at 2.77 Å, where N had 4 Ti at 1.98 to 2.05 Å and 2 O at 2.61 Å, and lies 0.6 Å off the site.", "By these energies the crystal can't form from N₂ and O₂ at 1000 K and 1 bar (−1.03 eV for N and −1.10 eV for O), so, of the growths that its competing phases allow, the one that needs the least of those gases is taken, whether or not it is the best. These energies put the crystal 13 meV per atom above its competing phases of other formulas, which is within the functional's error, so it is taken as level with them, which narrows the chemical potentials' range or fixes them.", "At a charge of −1 the extra electrons spread widely from each of the search's usual starting structures that settled in PBEsol, whose conduction band lies too low. So four distorted starting structures were relaxed again at a k-point where that band lies 0.14 eV higher. None gave a settled structure with those electrons localised in the gap. A DX centre isn't ruled out.", "With the Fermi level less than 0.41 eV above the valence-band top its energy is below zero, so it would form until it had pushed the Fermi level back.", "Another form of this crystal is 4 meV per atom lower, so this one may be unstable to a distortion that this supercell can't hold."]}, "run_times": {"this_property": ["Our DFT code, r²SCAN single point, 3 runs: from 15 s (16 atoms, 48 k-points) to 44 s (80 atoms, 1 k-point) on 4 vCPUs (Intel Xeon), summing to 1.7 min.", "Our DFT code, HSE06 single point with band energies (16 atoms, 81 k-points, bands at 3 k-points): 98 s on 16 vCPUs (AMD EPYC).", "Our DFT code, r²SCAN single point with band energies (16 atoms, 108 k-points, bands at 4 k-points): 11 s on 4 vCPUs (AMD EPYC).", "Our DFT code, r²SCAN DFPT Γ-point phonons, permittivity and Born charges with their ground state (16 atoms, 80 k-points, further k-points of its own for the field's response): 36 s on 16 vCPUs (AMD EPYC).", "pydefect, finite-size charge corrections, 12 runs: 2 to 4 s each on 4 vCPUs, summing to 35 s.", "Its runs, timed or not, include those on the perfect crystal, and any on an element, but not those behind its hull of competing phases."]}}